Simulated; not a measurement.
{"formula": "PtIn", "space_group": "C2/m", "property": "surface energy and work function", "of": {"face": "(5 1 -1)", "termination": "PtIn2, with Pt at 0.14 Å beneath it as cut"}, "method": {"name": "r²SCAN on a slab", "program": "dft", "known_error": "In our r²SCAN tests, work functions were 0.2 eV too low on average and up to 0.7 (37 faces of 16 crystals), and five elements' mean surface energies within 21% of measurement; compounds' are untested."}, "notes": ["The surface stress is rough: in our test on one face of a metal, it went from 0.8 to 1.9 N/m with the mesh and the thickness.", "The slab is bare and stoichiometric. A learned potential (PET-OMat) chose its cut and starting positions, from which r²SCAN relaxed it. A reconstruction may have been missed, and no other thickness was tried.", "The values leave out spin–orbit coupling.", "The remaining notes are on the crystal's structure and ground state.", "A real form can lie above another if it is made at high pressure or temperature. DFT can also misrank two forms, as r²SCAN puts rutile above anatase, and hcp Co above bcc."], "caution": "The crystal's structure or ground state is in some doubt; see the notes after the results.", "values": {"surface_energy_J_per_m2": 1.11, "work_function_eV": 4.57, "tensile_surface_stress_averaged_over_directions_N_per_m": 1.7, "outer_atoms_move_out_from_slab_middle_A": {"Pt": -0.2, "In": 0.05}}, "structure": {"cell": {"a": 13.214, "b": 4.446, "c": 7.66, "beta": 123.1}, "sites": [["Pt", "2a", 0, 0, 0], ["Pt", "4i", 0.1088, 0, 0.4416], ["Pt", "4i", 0.2598, 0, 0.2617], ["In", "2d", 0, 0.5, 0.5], ["In", "4i", 0.1487, 0, 0.844], ["In", "4i", 0.3719, 0, 0.758]], "relaxed_in": "r²SCAN", "starting_structure": "a calculated one from the Materials Project", "slab": {"atoms": 50, "thickness_A": 11.1, "surface_cell": {"a": 8.86, "b": 9.57, "gamma": 89.1}}}, "ground_state": {"method": "r²SCAN", "program": "dft", "energy_above_hull_meV_per_atom": 54, "magnetic_order": "none"}, "notes_on_the_results": {"notes": ["The cut breaks 21.2 Pt–In (2.66 to 2.96 Å), 9.4 In–In (3.18 to 3.39 Å) and 7.1 Pt–Pt (2.88 to 2.98 Å) bonds per nm², for the two new faces together.", "The remaining notes are on the crystal's structure and ground state.", "The crystal lies 54 meV per atom above another structure of this formula, one from OQMD in space group P6_3/mmc."]}, "run_times": {"this_property": ["The learned potential PET-OMat, screening and relaxations of candidate slabs, 4 runs (at most 112 atoms): from 31 s (1 face) to 3.2 min (16 faces) on 16 vCPUs, summing to 5.7 min.", "r²SCAN relaxation in a fixed cell, 3 runs (50 atoms, cell with vacuum, 5 steps): from 6.5 min (20 k-points) to 22 min (16 k-points) on 16 vCPUs, summing to 41 min.", "r²SCAN single point, 6 runs: from 32 s (10 atoms, 1,080 k-points) to 3.9 min (50 atoms, 40 k-points, cell with vacuum) on 16 vCPUs (AMD EPYC), summing to 12 min.", "Together these used 16 vCPU-hours.", "These runs were for 3 cuts of its faces together."]}}